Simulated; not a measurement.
{"formula": "NaAgRuCl6", "space_group": "P-31c", "property": "altermagnetism and spin splitting", "method": {"name": "r²SCAN", "program": "dft", "known_error": "Its classing of a given order agreed with a second analysis for all 137 antiferromagnets in our tests, so it is as sure as the calculated order and structure."}, "notes": ["These values belong to the calculated collinear order, which may well not be the real one, and another order would have others.", "The remaining notes are on the crystal's structure and ground state.", "r²SCAN can choose the wrong magnetic order, or give one to a crystal that really has none."], "caution": "The crystal's structure or ground state is in some doubt; see the notes after the results.", "structure": {"cell": {"a": 6.558, "c": 11.309}, "sites": [["Na", "2c", "1/3", "2/3", 0.25], ["Ag", "2b", 0, 0, 0], ["Ru", "2d", "2/3", "1/3", 0.25], ["Cl", "12i", 0.0437, 0.374, 0.629]], "relaxed_in": "r²SCAN", "starting_structure": "a calculated one from the Alexandria database"}, "values": {"is_altermagnet": false, "largest_spin_moment_within_a_sphere_μB": 1.32}, "ground_state": {"method": "r²SCAN", "program": "dft", "energy_above_hull_meV_per_atom": 19, "magnetic_order": "antiferromagnetic", "kind_of_order_is_decided_in_this_method": false}, "notes_on_the_results": {"notes": ["In the calculated order, spins are parallel out to 6.56 Å, and opposed in all of the Ru–Ru pairs at 6.81 Å and in all at 9.45 Å. The real crystal's pattern can be another.", "It isn't an altermagnet, since an inversion takes one spin's atoms to the other's, which makes the two spins' bands the same at every k-point. None of the orders that were searched is one.", "The remaining notes are on the crystal's structure and ground state.", "The magnetic order is undecided, since the lowest states are too close to rank with confidence.", "A distortion to a lower symmetry strains the crystal by up to 0.5% and shifts atoms by up to 0.04 Å, which is averaged out in the structure that is given.", "Without a U, the gap in r²SCAN of a compound with moments on an open d shell can be several times too narrow.", "The ground state leaves out spin–orbit coupling, which is strong on Ru, and can change or remove the moments, and with them the order and any gap."]}}